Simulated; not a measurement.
{"formula": "C7H14AgF3O3S4Si", "space_group": "P2_1", "property": "Bader charges", "method": {"name": "r²SCAN+rVV10, with Bader's analysis of the density", "program": "our DFT code", "known_error": "In our tests on over 100 crystals, our DFT code's and VASP's mean charges of an element differed by 0.01 e in the median, and by about 0.3 e at most, in perchlorates, where our DFT code's match a calculation with all the electrons."}, "notes": ["Sites are numbered by element in the order of the structure's list, and are given only where an element's atoms differ by 0.05 e or more.", "A Bader charge is not an oxidation state: in a salt it's usually smaller, and in an alloy it also counts how the atoms share the space.", "Our own script averages the atoms' charges, and gives any maximum of the density on a bond between two like atoms of a non-metal or metalloid to those atoms.", "The remaining notes are on the crystal's structure and ground state.", "r²SCAN+rVV10 puts Cu's and Ag's filled d levels too high, so such a compound's gap is typically 0.6 to 1.1 eV too narrow, and can close."], "values": {"mean_charges_e": {"Ag": 0.55, "H": 0.07, "Si": 2.92, "C": -0.27, "O": -1.39, "S": 0.93, "F": -0.68}, "charges_of_unlike_sites_e": {"H1": 0.02, "H2": 0.09, "H3": 0.03, "H4": 0.13, "H5": 0.03, "H6": 0.05, "H7": 0.15, "H8": 0.13, "H9": 0.03, "H10": 0.12, "H11": 0.03, "H12": 0.04, "H13": 0.04, "H14": 0.03, "C1": -0.8, "C2": -0.8, "C3": -0.23, "C4": -0.23, "C5": 1.8, "C6": -0.83, "C7": -0.81, "S1": 0.06, "S2": 0.09, "S3": 0.07, "S4": 3.49}, "mean_basin_volumes_Å3": {"Ag": 20.4, "H": 6.6, "Si": 4.5, "C": 10.9, "O": 16.6, "S": 17.8, "F": 15.4}}, "structure": {"cell": {"a": 6.582, "b": 8.467, "c": 13.326, "beta": 92.42}, "sites": [["Ag", "2a", 0.2177, -0.0059, 0.0885], ["H", "2a", 0.0151, 0.8913, 0.5428], ["H", "2a", 0.0192, 0.6243, 0.2747], ["H", "2a", 0.0944, 0.2225, 0.515], ["H", "2a", 0.0987, 0.5012, 0.1087], ["H", "2a", 0.1615, 0.4125, 0.5603], ["H", "2a", 0.1587, 0.1135, 0.322], ["H", "2a", 0.2693, 0.5823, 0.0217], ["H", "2a", 0.2817, 0.1341, 0.8705], ["H", "2a", 0.345, 0.5846, 0.4426], ["H", "2a", 0.3499, 0.3143, 0.9318], ["H", "2a", 0.3412, 0.0898, 0.4218], ["H", "2a", 0.3964, 0.0269, 0.3004], ["H", "2a", 0.5154, 0.7067, 0.3786], ["H", "2a", 0.4509, 0.7541, 0.5024], ["Si", "2a", 0.1783, 0.8346, 0.3832], ["C", "2a", 0.0357, 0.3407, 0.5295], ["C", "2a", 0.073, 0.7442, 0.2597], ["C", "2a", 0.1546, 0.6099, 0.0758], ["C", "2a", 0.2249, 0.2476, 0.8957], ["C", "2a", 0.275, 0.8171, 0.7479], ["C", "2a", 0.2753, 0.0344, 0.3539], ["C", "2a", 0.3916, 0.7068, 0.4307], ["O", "2a", 0.3411, 0.3168, 0.1944], ["O", "2a", 0.4099, 0.8972, 0.9275], ["O", "2a", 0.4372, 0.6197, 0.8788], ["S", "2a", 0.0456, 0.2139, 0.994], ["S", "2a", 0.1332, 0.3649, 0.7904], ["S", "2a", 0.2785, 0.7263, 0.1739], ["S", "2a", 0.4679, 0.7848, 0.851], ["F", "2a", 0.0865, 0.8087, 0.781], ["F", "2a", 0.2987, 0.9613, 0.7075], ["F", "2a", 0.2919, 0.7104, 0.6749]], "relaxed_in": "r²SCAN+rVV10", "starting_structure": "a measured one from the Crystallography Open Database"}, "ground_state": {"method": "r²SCAN+rVV10", "program": "our DFT code", "energy_above_hull_meV_per_atom": 321, "magnetic_order": "none"}, "notes_on_the_results": {"notes": ["The basins leave out 3% of the cell, where the density is under 0.001 electrons per bohr³.", "The remaining notes are on the crystal's structure and ground state.", "Its volume ends 7% smaller than in the measured structure from which it began. The calculation leaves out thermal and zero-point expansion."]}, "run_times": {"this_property": ["Our DFT code, r²SCAN+rVV10 single point with Bader charges (66 atoms, 48 k-points): 54 s on 16 vCPUs (AMD EPYC)."]}}